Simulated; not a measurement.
{"formula": "RbAgBiF5", "space_group": "C2/c", "property": "relaxed structure and formation energy", "method": {"name": "r²SCAN", "program": "dft", "known_error": "On oxides and halides in our tests, it missed measured formation enthalpies by 0.07 eV per atom and volumes by 1% on average. Its competing phases and elements may have used any of our builds. Put on one zero, their energies agreed within 0.13 meV per atom in nine of ten, but about one magnetic run in fifty ended in another state."}, "notes": ["The values with spin–orbit coupling rest on a further run, with no atom moved. All the others leave it out. In our tests on four compounds of Pb, formation energies lay 0.12 eV per atom below measured enthalpies on average without the coupling, and 0.03 below with it.", "The hull is built from a list of measured and predicted phases of these elements, in the same method. Most of those were relaxed by a learned potential and then loosely by DFT, which in a few left the potential's cell as it was.", "In our tests the cohesive energies of 22 transition metals missed by 0.4 eV per atom on average, and a compound carries its elements' errors in proportion.", "Without spin–orbit coupling, which lowers free atoms of Tl, Pb, Bi and Po, the cohesive energy is too high.", "A label such as F1 counts that element's sites, in the structure's order.", "The formation energy is relative to bcc Rb, fcc Ag, rhombohedral Bi and F₂ molecules.", "Our list of phases has no other structure of this formula, so none was compared.", "r²SCAN puts Cu's and Ag's filled d levels too high, so such a compound's gap is typically 1 to 2 eV too narrow, and can close.", "With spin–orbit coupling a gap in r²SCAN is usually too narrow, so it needn't be nearer the real one than the gap without."], "values": {"formation_energy_eV_per_atom": -2.279, "energy_above_hull_meV_per_atom": 92, "cohesive_energy_eV_per_atom": 3.57, "band_gap_eV": 3.37, "gap_is_direct": false, "least_direct_gap_eV": 3.52, "density_g_per_cm3": 5.21, "volume_Å3_per_atom": 19.82, "magnetic_order": "none", "formation_energy_with_spin_orbit_eV_per_atom": -2.204, "band_gap_with_spin_orbit_eV": 3.01, "least_direct_gap_with_spin_orbit_eV": 3.15, "dimensions_of_bonding": 3, "is_polar": false, "nearest_neighbours_Å": {"Bi–F": 2.24, "Ag–F": 2.31, "Rb–F": 2.79}, "neighbours": {"Rb": "9 F at 2.79 to 3.41 Å", "Ag": "4 F (2 at 2.31 and 2 at 2.33 Å) [AgF₄, with angles of 85, 100, 119 and 125°]", "Bi": "6 F (2 at 2.24, 2 at 2.26 and 2 at 2.29 Å) [BiF₆ octahedron, angles 85 to 95°]", "F1": "2 Bi at 2.29 Å (130° apart) and 1 Rb at 2.87 Å", "F2": "1 Bi at 2.24 Å, 1 Ag at 2.33 Å (Bi–F–Ag 137°) and 2 Rb at 2.79 and 3.41 Å", "F3": "1 Bi at 2.26 Å, 1 Ag at 2.31 Å (Bi–F–Ag 128°) and 2 Rb at 3.04 and 3.14 Å"}, "shortest_distances_of_other_pairs_Å": {"Rb–Ag": 3.48}, "lowest_mixture_of_other_formulas": [{"formula": "RbBiF4", "space_group": "Pnma", "share_of_atoms": 0.75, "formation_energy_eV_per_atom": -2.774, "structure_is_by_analogy": true}, {"formula": "AgF", "space_group": "P6_3/mmc", "share_of_atoms": 0.25, "formation_energy_eV_per_atom": -1.159, "structure_is_from": "our own calculations"}], "energy_above_that_mixture_meV_per_atom": 92}, "structure": {"cell": {"a": 7.11, "b": 11.017, "c": 8.31, "beta": 103.07}, "sites": [["Rb", "4e", 0, 0.3483, 0.25], ["Ag", "4e", 0, 0.664, 0.25], ["Bi", "4a", 0, 0, 0], ["F", "4e", 0, 0.0879, 0.25], ["F", "8f", 0.1088, 0.1808, 0.6044], ["F", "8f", 0.1883, 0.4431, 0.9672]], "relaxed_in": "r²SCAN", "before_relaxation": {"source": "a calculated one from the Alexandria database", "space_group": "C2/c", "cell": {"a": 7.4, "b": 11.319, "c": 8.574, "beta": 106.68}, "sites": [["Rb", "4e", 0, 0.341, 0.25], ["Ag", "4e", 0, 0.6736, 0.25], ["Bi", "4a", 0, 0, 0], ["F", "4e", 0, 0.0769, 0.25], ["F", "8f", 0.1026, 0.1816, 0.5972], ["F", "8f", 0.1911, 0.4504, 0.9487]]}}, "notes_on_the_results": {"notes": ["DFT reaches this structure both by itself and after a learned potential has taken the relaxation's first steps. No distortion of lower symmetry was looked for, except any that an order of spins or orbitals brings, so the crystal may be unstable against one.", "Through its 4 F, Ag shares corners with 4 Bi. Through its 6 F, Bi shares corners with 4 Ag and 2 Bi (Bi–F–Bi 130°). That count leaves out Rb.", "The AgF in the mixture lies 20 meV per atom below a measured form, which is in space group Fm-3m (COD 9008598).", "No moments survive from a start with parallel spins.", "The band gap is indirect, from the zone-boundary point k = (0, 1, 0) to the zone-boundary point k = (0.5, 0.5, 0). The least direct gap lies at the zone-boundary point k = (0.5, 0.5, 0). Here k is in the reciprocal axes of the conventional cell."]}, "run_times": {"relaxation_and_ground_state": ["The learned potential PET-MAD, first guess at the structure, which DFT may not use (16 atoms): 10 s on 4 vCPUs (AMD EPYC).", "r²SCAN single point, 3 runs (16 atoms): from 11 s (18 k-points) to 22 s (24 k-points, spin-polarised) on 4 vCPUs (Intel Xeon), summing to 55 s.", "r²SCAN single point (16 atoms, 135 k-points): 10 s on 16 vCPUs (Intel Xeon).", "r²SCAN relaxation (16 atoms, 30 k-points, 5 steps): 13 s on 16 vCPUs (Intel Xeon).", "r²SCAN relaxation (16 atoms, 18 k-points, 7 steps): 20 s on 4 vCPUs (Intel Xeon).", "r²SCAN single point with band energies (16 atoms, 30 k-points, bands at 80 k-points): 14 s on 16 vCPUs (Intel Xeon).", "r²SCAN single point with band energies (16 atoms, 30 k-points, bands at 31 k-points): 21 s on 4 vCPUs (Intel Xeon).", "r²SCAN+SOC single point with band energies, 2 runs (16 atoms, 18 k-points): 13 s (with a search for the band edges over many further k-points) and 15 s (bands at 12 k-points) on 16 vCPUs (Intel Xeon).", "Together these used 24 vCPU-minutes."]}}